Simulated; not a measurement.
{"material": "amorphous SiO₂/largely crystalline HfO₂ with an oxide layer of 75% Ac and 25% Ga", "family": "dipole layers between amorphous silica and largely crystalline hafnia", "design": {"dopant": "Ac", "codopant": "Ga", "share": 25}, "added_cations_1e14_per_cm2": {"Ac": 5.44, "Ga": 1.81}, "method": "Learned potentials made this structure. NEP89 quenched the two films, and PET-MAD relaxed them, and then, with every mass set to 25 u, melted the middle of the stack at 5000 K, held it at 3200 K for 4.5 ps, cooled it to 1400 K in 9 ps and then to 100 K, and relaxed it. r²SCAN at 500 eV (PAW, Γ point, dipole correction) then relaxed it for up to 12 steps, towards 0.12 eV/Å. Atoms tagged 0 stayed where the potentials put them, and those tagged 2 moved as one body. The undoped stacks' and crystalline oxides' values were calculated beforehand in the DFT code, with the same PAW files. A threshold shift is the vacuum step of a blank, which is the same stack with a layer of HfO₂, less this stack's.", "check_against_measurements": "This method missed its check: for six elements, differences between mean shifts were 0.32 V off, where 0.25 was allowed and predicting no change gives 0.44. That supports a large change's direction, and not its size. The other quantities are unchecked. No measured shift was compared for Ac. No measured shift was compared for Ga.", "limits": "There is no silicon channel, gate metal or fixed charge, and the layer was put at the interface by hand. The potentials have no explicit long-range electrostatics. PET-MAD's energies favour large dipoles more than r²SCAN's do, so it probably exaggerates differences between layers. The slab's free faces can set its gap. The melt's height is fixed by an assumed volume for each oxide, which the added thickness mostly repeats.", "note": "This is one small glass. Its step scatters from glass to glass by 0.6 to 1.2 V, depending on the layer, so only the mean of many is a prediction. A state's shares are as the DFT code divides it among the atoms, and another division would give other shares.", "zero_of_the_shifts": "The blank only adds HfO₂ to HfO₂, which should shift nothing, yet its vacuum step lies 0.26 ± 0.05 V from that of the stack with no layer, for an unknown cause. So the zero of these shifts is unsure by about that much, and those from the blank were mostly more negative than the measured ones.", "threshold_shift_of_all_cells_V": {"mean": -0.491, "standard_error": 0.072, "cells": 126, "mean_from_the_stack_with_no_layer": -0.238}, "r2SCAN": {"vacuum_step_hafnia_less_silica_eV": -0.917, "slab_gap_eV": 4.037, "highest_filled_state_shares": {"Si": 0.0, "O": 0.91, "Hf": 0.01, "Ac": 0.08, "Ga": 0.0}, "lowest_empty_state_shares": {"Si": 0.0, "O": 0.4, "Hf": 0.6, "Ac": 0.0, "Ga": 0.0}, "threshold_shift_V": -0.563, "largest_force_left_eV_per_angstrom": 0.096, "dopants": {"Ac": {"effective_coordination_number": 5.2, "oxygen_bond_angstrom": 2.494, "share_of_its_oxygens_on_Si": 0.35, "share_of_its_oxygens_on_Hf": 0.57}, "Ga": {"effective_coordination_number": 3.9, "oxygen_bond_angstrom": 1.852, "share_of_its_oxygens_on_Si": 0.5, "share_of_its_oxygens_on_Hf": 0.38}}, "Si_O_Si_bridges": 43, "oxygens_on_one_Si": 10, "O_O_bonds": 0}, "structure_from_the_learned_potentials": {"cell_angstrom": [10.5, 10.5, 30.0], "elements": "Si O Si O O O O O O Si O O Si O O O Si O O O Si O O O Si O O O O O Si O Si Si Si Si Si Si O O O O O Si Si O O O Si O O Si O Si Si O O Si O Si O O O O Si O O O O O Si O O Hf O O O O O O O O Hf Hf O Hf O O Hf O O O O O O O O O Hf Hf Hf Hf Hf Hf Hf O Hf O O O O O Hf Hf Hf Hf O O O Hf O O O Hf O O O Hf O O O O O Hf Hf O O O O Hf O Hf O O O O Ac Ga O Ac O O O Ac O O O Ac O Ga Ac Ac O O", "tags": "00101001100001000111111100000101000011100011011011010110011001000110111021122122111211212121211222121211122111121121221122221122221212211212122111111111111111111111", "positions_angstrom": [[4.132, 8.754, 6.09], [2.688, 8.373, 5.388], [2.524, 9.144, 11.12], [7.721, 10.191, 6.451], [8.927, 7.901, 12.565], [3.812, 10.216, 6.698], [1.936, 1.716, 6.208], [4.054, 2.604, 10.482], [5.795, 10.207, 11.999], [5.612, 3.394, 6.802], [0.353, 2.418, 8.298], [10.269, 0.332, 6.804], [8.254, 7.881, 8.625], [9.506, 2.891, 10.465], [8.756, 3.938, 8.06], [3.432, 5.638, 8.508], [9.342, 2.672, 8.892], [3.208, 0.012, 10.58], [1.445, 6.485, 12.682], [6.427, 1.488, 10.207], [4.527, 10.148, 13.017], [6.242, 3.938, 11.035], [10.271, 2.372, 12.859], [1.356, 6.144, 9.981], [0.407, 1.832, 6.76], [3.043, 1.366, 8.478], [9.001, 9.326, 8.608], [4.945, 4.82, 6.378], [0.233, 7.231, 5.71], [0.938, 9.215, 11.363], [9.237, 6.753, 6.148], [3.124, 7.982, 10.145], [8.638, 3.799, 6.434], [2.546, 6.866, 9.133], [3.883, 5.871, 6.953], [1.753, 7.31, 6.235], [0.771, 5.781, 11.442], [9.04, 1.406, 13.44], [7.67, 1.511, 12.574], [9.83, 2.774, 5.933], [2.514, 5.866, 6.058], [5.71, 3.415, 8.406], [1.519, 1.875, 10.81], [7.179, 3.001, 15.086], [7.04, 8.724, 6.232], [7.136, 3.898, 13.706], [3.355, 9.034, 12.547], [8.46, 1.379, 8.414], [5.63, 2.879, 9.966], [9.705, 10.456, 13.509], [4.424, 7.41, 6.978], [8.414, 6.761, 11.566], [5.634, 8.903, 5.428], [6.323, 4.654, 12.509], [0.317, 2.804, 11.398], [9.16, 6.843, 7.771], [8.917, 5.226, 5.72], [2.92, 1.486, 10.052], [7.969, 7.317, 10.102], [3.354, 1.25, 6.909], [6.888, 8.104, 7.754], [9.644, 5.718, 11.358], [7.098, 3.296, 6.137], [4.581, 2.198, 6.398], [8.854, 0.055, 7.564], [3.839, 1.049, 13.407], [8.317, 10.167, 10.952], [1.863, 7.658, 7.855], [7.126, 6.07, 12.303], [4.853, 4.895, 13.088], [7.063, 0.549, 11.396], [8.114, 7.74, 5.485], [9.264, 1.557, 24.558], [6.707, 1.668, 19.261], [9.199, 5.507, 17.642], [6.455, 1.554, 24.608], [9.265, 5.059, 24.555], [6.006, 5.837, 16.974], [1.525, 3.305, 22.796], [4.02, 8.555, 24.559], [7.559, 6.95, 19.055], [2.854, 5.112, 20.986], [9.614, 7.493, 17.5], [0.059, 10.304, 24.184], [8.332, 3.015, 18.812], [4.459, 3.597, 20.482], [4.015, 1.562, 24.554], [3.097, 3.458, 18.961], [7.892, 1.556, 23.085], [5.463, 5.296, 20.465], [4.056, 6.804, 22.599], [0.796, 1.61, 17.59], [9.271, 8.557, 24.558], [5.353, 1.708, 20.694], [0.071, 1.35, 20.397], [4.012, 5.059, 24.559], [6.454, 5.055, 24.609], [4.05, 3.312, 22.599], [7.296, 4.881, 18.078], [5.309, 6.806, 24.184], [6.608, 8.836, 18.374], [2.644, 5.057, 23.083], [9.365, 3.113, 20.51], [8.909, 6.748, 20.512], [4.294, 6.944, 20.499], [6.775, 3.306, 22.795], [0.062, 6.806, 24.18], [2.216, 3.502, 15.268], [8.071, 1.476, 20.916], [2.122, 9.795, 16.16], [10.346, 9.362, 18.589], [9.301, 3.304, 22.601], [1.649, 5.508, 19.315], [1.729, 2.018, 19.385], [7.892, 5.056, 23.084], [4.04, 10.326, 20.364], [9.304, 10.304, 22.6], [1.205, 5.056, 24.606], [3.821, 6.641, 15.284], [9.292, 10.292, 20.272], [1.205, 1.555, 24.612], [6.461, 8.557, 24.61], [6.778, 10.305, 22.792], [5.304, 3.306, 24.182], [7.934, 8.27, 16.833], [5.403, 8.594, 20.044], [6.78, 6.807, 22.798], [5.312, 10.304, 24.183], [1.528, 10.306, 22.796], [4.055, 10.302, 22.602], [0.115, 6.828, 19.548], [9.305, 6.807, 22.598], [3.006, 8.62, 20.957], [2.647, 8.557, 23.085], [2.641, 1.556, 23.085], [2.853, 1.532, 20.986], [0.547, 3.789, 19.699], [1.531, 6.808, 22.79], [0.184, 7.428, 15.973], [0.055, 3.304, 24.185], [5.789, 3.394, 18.655], [7.896, 8.556, 23.086], [1.211, 8.554, 24.608], [2.654, 0.186, 18.835], [7.875, 10.429, 18.859], [5.383, 0.262, 18.575], [10.48, 3.607, 16.422], [1.183, 10.241, 17.628], [8.587, 2.057, 14.872], [3.132, 3.314, 13.205], [7.746, 3.91, 16.296], [8.37, 8.622, 20.965], [3.342, 6.493, 18.809], [4.301, 0.357, 16.283], [5.327, 8.759, 16.921], [1.145, 4.168, 11.65], [5.803, 2.277, 15.473], [6.098, 7.389, 15.117], [8.323, 4.893, 20.893], [9.682, 9.444, 11.967], [1.971, 7.864, 14.561], [3.826, 4.797, 16.773], [1.497, 5.107, 17.417], [5.01, 9.463, 14.401]]}, "structure_after_r2SCAN": {"cell_angstrom": [10.5, 10.5, 30.0], "elements": "Si O Si O O O O O O Si O O Si O O O Si O O O Si O O O Si O O O O O Si O Si Si Si Si Si Si O O O O O Si Si O O O Si O O Si O Si Si O O Si O Si O O O O Si O O O O O Si O O Hf O O O O O O O O Hf Hf O Hf O O Hf O O O O O O O O O Hf Hf Hf Hf Hf Hf Hf O Hf O O O O O Hf Hf Hf Hf O O O Hf O O O Hf O O O Hf O O O O O Hf Hf O O O O Hf O Hf O O O O Ac Ga O Ac O O O Ac O O O Ac O Ga Ac Ac O O", "tags": "00101001100001000111111100000101000011100011011011010110011001000110111021122122111211212121211222121211122111121121221122221122221212211212122111111111111111111111", "positions_angstrom": [[4.132, 8.754, 6.09], [2.688, 8.373, 5.388], [2.671, 9.145, 11.133], [7.721, 10.191, 6.451], [8.81, 8.093, 12.587], [3.812, 10.216, 6.698], [1.936, 1.716, 6.208], [4.202, 2.574, 10.458], [6.058, 10.151, 11.798], [5.612, 3.394, 6.802], [0.353, 2.418, 8.298], [10.269, 0.332, 6.804], [8.254, 7.881, 8.625], [9.551, 2.929, 10.453], [8.756, 3.938, 8.06], [3.432, 5.638, 8.508], [9.342, 2.672, 8.892], [3.274, 0.033, 10.557], [1.748, 6.5, 12.699], [6.665, 1.606, 10.258], [4.859, 10.152, 12.905], [6.371, 4.023, 11.02], [10.4, 2.291, 12.8], [1.376, 6.179, 10.012], [0.407, 1.832, 6.76], [3.043, 1.366, 8.478], [9.001, 9.326, 8.608], [4.945, 4.82, 6.378], [0.233, 7.231, 5.71], [1.097, 9.196, 11.458], [9.237, 6.753, 6.148], [3.193, 7.988, 10.103], [8.638, 3.799, 6.434], [2.546, 6.866, 9.133], [3.883, 5.871, 6.953], [1.753, 7.31, 6.235], [0.893, 5.864, 11.534], [9.2, 1.412, 13.53], [7.76, 1.471, 12.743], [9.83, 2.774, 5.933], [2.514, 5.866, 6.058], [5.71, 3.415, 8.406], [1.638, 1.976, 10.788], [7.717, 3.322, 15.121], [7.04, 8.724, 6.232], [7.616, 4.036, 13.626], [3.638, 9.071, 12.468], [8.46, 1.379, 8.414], [5.769, 2.924, 9.988], [9.81, 10.446, 13.659], [4.424, 7.41, 6.978], [8.453, 6.879, 11.603], [5.634, 8.903, 5.428], [6.544, 4.649, 12.549], [0.374, 2.835, 11.371], [9.16, 6.843, 7.771], [8.917, 5.226, 5.72], [3.013, 1.509, 10.048], [8.011, 7.346, 10.109], [3.354, 1.25, 6.909], [6.888, 8.104, 7.754], [9.763, 5.94, 11.51], [7.098, 3.296, 6.137], [4.581, 2.198, 6.398], [8.854, 0.055, 7.564], [4.253, 1.086, 13.304], [8.682, 10.405, 10.966], [1.863, 7.658, 7.855], [7.171, 6.148, 12.295], [5.114, 4.624, 13.237], [7.315, 0.621, 11.408], [8.114, 7.74, 5.485], [10.284, 1.967, 24.397], [7.614, 2.032, 19.112], [9.915, 5.866, 17.638], [7.475, 1.965, 24.447], [10.285, 5.47, 24.395], [6.76, 6.257, 16.992], [2.545, 3.716, 22.636], [5.04, 8.966, 24.398], [8.461, 7.427, 18.977], [3.856, 5.511, 20.813], [10.439, 7.797, 17.35], [1.079, 10.714, 24.024], [9.213, 3.395, 18.663], [5.379, 3.982, 20.264], [5.035, 1.972, 24.393], [3.959, 3.878, 18.783], [8.912, 1.967, 22.924], [6.444, 5.698, 20.101], [5.076, 7.215, 22.438], [1.621, 1.882, 17.527], [10.291, 8.968, 24.398], [6.304, 2.094, 20.576], [1.005, 1.759, 20.299], [5.032, 5.47, 24.399], [7.474, 5.465, 24.448], [5.07, 3.723, 22.438], [7.975, 5.348, 18.129], [6.329, 7.216, 24.024], [7.504, 9.258, 18.205], [3.664, 5.468, 22.922], [10.281, 3.52, 20.325], [9.884, 7.155, 20.342], [5.208, 7.348, 20.3], [7.795, 3.717, 22.634], [1.082, 7.216, 24.02], [2.754, 3.581, 15.233], [9.011, 1.888, 20.769], [2.804, 9.911, 16.095], [11.196, 9.674, 18.529], [10.321, 3.715, 22.44], [2.634, 5.866, 19.037], [2.619, 2.382, 19.232], [8.912, 5.467, 22.924], [4.992, 10.722, 20.185], [10.324, 10.715, 22.44], [2.225, 5.467, 24.445], [4.772, 6.758, 15.104], [10.222, 10.691, 20.117], [2.225, 1.965, 24.451], [7.481, 8.968, 24.45], [7.798, 10.716, 22.632], [6.324, 3.717, 24.022], [8.804, 8.658, 16.713], [6.325, 8.993, 19.895], [7.8, 7.218, 22.637], [6.332, 10.715, 24.022], [2.548, 10.717, 22.636], [5.075, 10.713, 22.441], [1.067, 7.138, 19.36], [10.325, 7.218, 22.438], [3.958, 9.036, 20.821], [3.667, 8.968, 22.924], [3.661, 1.967, 22.925], [3.817, 1.96, 20.807], [1.426, 4.154, 19.416], [2.551, 7.218, 22.63], [0.748, 7.51, 15.709], [1.075, 3.715, 24.024], [6.628, 3.715, 18.523], [8.916, 8.967, 22.925], [2.232, 8.965, 24.447], [3.562, 0.544, 18.672], [8.785, 10.827, 18.724], [6.262, 0.647, 18.443], [11.106, 3.974, 16.501], [2.01, 10.541, 17.558], [8.909, 2.158, 14.944], [3.238, 3.269, 13.066], [8.4, 4.312, 16.191], [9.363, 9.029, 20.843], [4.192, 7.026, 18.667], [4.964, 0.592, 16.135], [6.226, 9.182, 16.757], [1.124, 4.224, 11.678], [6.289, 2.742, 15.596], [6.975, 7.706, 15.003], [9.282, 5.309, 20.754], [9.871, 9.509, 12.08], [2.778, 7.845, 14.596], [4.715, 4.823, 16.374], [2.383, 5.556, 17.15], [5.409, 9.491, 14.264]]}, "run_times": ["melt and quench of 2 cells with the learned potential PET-MAD, 64 runs (164 atoms): 3,773 to 7,438 s each on 4 vCPUs (AMD EPYC).", "r²SCAN relaxation, 128 runs (164 atoms): 340 to 8,489 s each on 16 vCPUs (AMD EPYC, Intel Xeon).", "HSE06 single point, 4 runs (164 atoms): 819 to 1,460 s each on 16 vCPUs (AMD EPYC)."]}